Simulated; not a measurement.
{"formula": "Ti2O3", "space_group": "P-1", "property": "a calculation that gave no result", "of": {"calculation": "a core-hole calculation", "settings": {"element": "O", "functional": "r2scan+u"}}, "method": {"name": "a core-hole calculation in r²SCAN+U, for the crystal as relaxed in r²SCAN+U (U = 1.4 eV on Ti)", "program": "dft"}, "notes": ["The remaining notes are on the crystal's structure and ground state.", "A real form can lie above another if it is made at high pressure or temperature. DFT can also misrank two forms, as r²SCAN puts rutile above anatase, and hcp Co above bcc.", "r²SCAN+U can choose the wrong magnetic order, or give one to a crystal that really has none.", "A U can give moments to a compound with one d electron that really has none, as it does the metal SrVO₃, and VO₂, whose ions really pair.", "With a U, an order of the d orbitals can distort a crystal far more than it really does."], "caution": "The crystal's structure or ground state is in some doubt; see the notes after the results.", "structure": {"cell": {"a": 5.151, "b": 5.219, "c": 5.5, "alpha": 118.08, "beta": 90.31, "gamma": 119.2}, "sites": [["Ti", "2i", 0.1432, 0.2901, 0.4471], ["Ti", "2i", 0.3527, 0.7088, 0.0561], ["O", "2i", 0.0566, 0.7963, 0.2407], ["O", "2i", 0.2418, 0.8114, 0.7491], ["O", "2i", 0.4601, 0.5027, 0.2542]], "relaxed_in": "r²SCAN+U (U = 1.4 eV on Ti)", "starting_structure": "a measured one from the Crystallography Open Database"}, "ground_state": {"method": "r²SCAN+U", "program": "dft", "energy_above_hull_meV_per_atom": 11, "magnetic_order": "antiferromagnetic", "kind_of_order_is_decided_in_this_method": false}, "notes_on_the_results": {"notes": ["The DFT code gave no binding energy, since with the hole the supercell's moments or occupations changed by more than it allows for a hole.", "The remaining notes are on the crystal's structure and ground state.", "The crystal's structure is within 0.1 Å of space group C2/c.", "The crystal's relaxation began in space group R-3c with 10 atoms in the primitive cell, and didn't keep that symmetry.", "The crystal lies 11 meV per atom above another structure of this formula, one from OQMD in space group Immm.", "The magnetic order is undecided, since a last start reached a state below the one that is given, and no other orders were tried there.", "Relaxed from the opposed order's symmetrised structure and larger moments, the crystal reaches a state with parallel spins that lies 0.8 meV per Ti below the state that is given, with a gap of about 0.7 eV. So it would distort, and the values are the undistorted crystal's."]}, "run_times": {"this_calculation": ["r²SCAN+U single point (20 atoms, 48 k-points, spin-polarised): 8 s on 16 vCPUs (AMD EPYC).", "PBEsol+U DFPT permittivity and Born charges with their ground state (20 atoms, 168 k-points, 192-point k-mesh for the field's response in a reduced basis, spin-polarised): 8.2 min on 16 vCPUs (AMD EPYC).", "pydefect, image-charge correction: 2 s on 4 vCPUs (AMD EPYC).", "r²SCAN+U ΔSCF core-level binding energy from a ground state and a core-hole run, with its final state rejected (80 atoms, 12 k-points, spin-polarised): 8.6 min on 16 vCPUs (AMD EPYC).", "Together these used 4.5 vCPU-hours."]}}